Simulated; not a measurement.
{"formula": "LaMg4", "space_group": "I4/m", "property": "relaxed structure and formation energy", "method": {"name": "r²SCAN", "program": "dft", "known_error": "On alloys and other crystals with few anions or none in our tests, it missed measured formation enthalpies by 0.05 eV per atom and volumes by 1.5% on average. Its competing phases and elements may have used any of our builds. Put on one zero, their energies agreed within 0.13 meV per atom in nine of ten, but about one magnetic run in fifty ended in another state."}, "notes": ["A learned potential took the relaxation's first steps, and DFT finished it. No distortion of lower symmetry was looked for, except any that an order of spins or orbitals brings, so the crystal may be unstable against one.", "The hull is built from a list of measured and predicted phases of these elements, in the same method. Most of those were relaxed by a learned potential and then loosely by DFT, which in a few left the potential's cell as it was.", "The states at the Fermi level are averaged over about 0.1 eV.", "The formation energy is relative to double hcp La and hcp Mg."], "values": {"formation_energy_eV_per_atom": -0.065, "energy_above_hull_meV_per_atom": 66, "cohesive_energy_eV_per_atom": 2.22, "band_gap_eV": 0.0, "states_at_fermi_level_per_eV_per_atom": 0.46, "unenhanced_sommerfeld_coefficient_mJ_per_K2_per_mol_of_atoms": 1.09, "density_g_per_cm3": 2.98, "volume_Å3_per_atom": 26.3, "magnetic_order": "none", "dimensions_of_bonding": 3, "is_polar": false, "nearest_neighbours_Å": {"Mg–Mg": 2.86, "La–Mg": 3.39}, "neighbours": {"La": "12 Mg (8 at 3.39 and 4 at 3.56 Å)", "Mg": "7 Mg (1 at 2.86, 2 at 3.06 and 4 at 3.30 Å) and 3 La (2 at 3.39 and 1 at 3.56 Å)"}, "lowest_mixture_of_other_formulas": [{"formula": "LaMg3", "space_group": "Fm-3m", "share_of_atoms": 0.654, "formation_energy_eV_per_atom": -0.152, "structure_is_from": "the Materials Project"}, {"formula": "La2Mg17", "space_group": "P6_3/mmc", "share_of_atoms": 0.345, "formation_energy_eV_per_atom": -0.093, "structure_is_from": "the Materials Project"}], "energy_above_that_mixture_meV_per_atom": 66}, "structure": {"cell": {"a": 7.094, "c": 5.225}, "sites": [["La", "2a", 0, 0, 0], ["Mg", "8h", 0.1976, 0.4615, 0]], "relaxed_in": "r²SCAN", "before_relaxation": {"source": "a calculated one from the Alexandria database", "space_group": "I4/m", "cell": {"a": 7.111, "c": 5.215}, "sites": [["La", "2a", 0, 0, 0], ["Mg", "8h", 0.1979, 0.4582, 0]]}}, "notes_on_the_results": {"notes": ["Another structure of this formula, one built by analogy with a form of LaZn₄, in space group Cmcm, lies 90 meV per atom above the crystal.", "No lower state came from starting with parallel or opposed spins."]}, "run_times": {"relaxation_and_ground_state": ["The learned potential PET-MAD, first guess at the structure, which DFT may not use (5 atoms): 12 s on 4 vCPUs (Intel Xeon).", "r²SCAN single point, 6 runs: from 6 s (5 atoms, 256 k-points, light settings) to 17 s (5 atoms, 720 k-points) on 4 vCPUs (Intel Xeon), summing to 63 s.", "r²SCAN single point, 2 runs (10 atoms, 128 k-points, spin-polarised, light settings): 8 to 13 s each on 16 vCPUs (Intel Xeon).", "r²SCAN relaxation (5 atoms, 7×7×7 k-mesh, 5 steps): 13 s on 4 vCPUs (Intel Xeon).", "r²SCAN single point with band energies (5 atoms, 320 k-points, bands at 282 k-points): 16 s on 4 vCPUs (Intel Xeon).", "Together these used 13 vCPU-minutes."]}}